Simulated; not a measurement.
{"formula": "KLiY2Te4", "space_group": "Cmcm", "property": "Bader charges", "method": {"name": "r²SCAN+rVV10, with Bader's analysis of the density", "program": "our DFT code", "known_error": "In our tests on over 100 crystals, our DFT code's and VASP's mean charges of an element differed by 0.01 e in the median, and by about 0.3 e at most, in perchlorates, where our DFT code's match a calculation with all the electrons."}, "notes": ["Sites are numbered by element in the order of the structure's list, and are given only where an element's atoms differ by 0.05 e or more.", "A Bader charge is not an oxidation state: in a salt it's usually smaller, and in an alloy it also counts how the atoms share the space.", "Our own script averages the atoms' charges, and gives any maximum of the density on a bond between two like atoms of a non-metal or metalloid to those atoms.", "The values leave out spin–orbit coupling.", "The remaining notes are on the crystal's structure and ground state.", "The gap in r²SCAN+rVV10 is typically 20 to 30% too narrow, by our tests.", "With spin–orbit coupling a gap in r²SCAN+rVV10 is usually too narrow, so it needn't be nearer the real one than the gap without."], "values": {"mean_charges_e": {"K": 0.81, "Li": 0.86, "Y": 1.88, "Te": -1.36}, "charges_of_unlike_sites_e": {"Te1": -1.32, "Te2": -1.42, "Te3": -1.34}, "mean_basin_volumes_Å3": {"K": 21.9, "Li": 3.6, "Y": 16.7, "Te": 48.9}}, "structure": {"cell": {"a": 4.446, "b": 14.732, "c": 15.545}, "sites": [["K", "4c", 0, 0.1146, 0.25], ["Li", "4c", 0, 0.8386, 0.25], ["Y", "8f", 0, 0.3662, 0.0641], ["Te", "4a", 0, 0, 0], ["Te", "4c", 0, 0.4385, 0.25], ["Te", "8f", 0, 0.269, 0.6104]], "relaxed_in": "r²SCAN+rVV10", "starting_structure": "a calculated one from the Alexandria database"}, "ground_state": {"method": "r²SCAN+rVV10", "program": "our DFT code", "energy_above_hull_meV_per_atom": 32, "magnetic_order": "none"}, "run_times": {"this_property": ["Our DFT code, r²SCAN+rVV10 single point with Bader charges (16 atoms, 80 k-points): 9 s on 16 vCPUs (AMD EPYC)."]}}